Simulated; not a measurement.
{"formula": "Sb2TeSe2", "space_group": "R3m", "property": "point defect", "of": {"defect": "interstitial Te"}, "method": {"name": "HSE06 supercell at one k-point, with the atoms held where r²SCAN+rVV10 left them after a search in PBEsol, and corrected for its size", "program": "VASP 6.6.1, with our DFT code for the band gap and the permittivities, and pydefect 0.10.1 for the correction", "known_error": "This sort of defect wasn't checked systematically, but donors' levels deeper than 0.1 eV were 0.3 eV from measured ones on average, and anion vacancies' 0.5 eV."}, "notes": ["Charges from 0 to −2 were calculated, in a supercell of 50 atoms whose images lie 10.9 Å apart. There, at one mean-value k-point, away from Γ, VASP relaxed twelve defect structures with PBEsol, and then, with r²SCAN+rVV10, the best at each charge that the defect held. A relaxation stops, often at its first step in the second functional, once it is predicted to gain under 4 meV more in the first or 8 meV in the second, and that gain is counted. One that runs out of steps may have up to 50 meV left. The size correction (after Kumagai and Oba) uses a static permittivity of 21 to 189 by axis.", "Only its likeliest places were calculated, so a lower one may have been missed. Only the nearest neighbours are listed, so longer bonds may be left out.", "The remaining notes are on the crystal's structure and ground state.", "The ground state's two gaps alone don't show whether spin–orbit coupling has inverted the bands.", "Without spin–orbit coupling, a narrow gap in r²SCAN+rVV10 of a compound of Sb, Te, Hg or Tl can be too wide as well as too narrow.", "With spin–orbit coupling a gap in r²SCAN+rVV10 is usually too narrow, unless the bands are inverted, so it needn't be nearer the real one than the gap without."], "caution": "Some of these results are doubtful; see the notes after them.", "structure": {"cell": {"a": 4.116, "c": 29.679}, "sites": [["Sb", "3a", 0, 0, 0], ["Sb", "3a", 0, 0, 0.2097], ["Te", "3a", 0, 0, 0.3928], ["Se", "3a", 0, 0, 0.6041], ["Se", "3a", 0, 0, 0.8258]], "relaxed_in": "r²SCAN+rVV10", "starting_structure": "a calculated one from the Materials Project"}, "values": {"host_band_gap_eV": 0.64, "stable_charges": [0], "further_charges_may_be_stable": true, "transition_levels": []}, "ground_state": {"method": "r²SCAN+rVV10", "program": "our DFT code", "energy_above_hull_meV_per_atom": 9, "magnetic_order": "none"}, "notes_on_the_results": {"notes": ["VASP then ran HSE06 on three of the defect's structures and on the perfect cell, with the atoms held. Those are the states that were stable in r²SCAN or might become so, and the hybrid hasn't tested any other charge. The valence-band top is the perfect cell's highest level, moved by r²SCAN's step from its k-point to the true top, and the gap of 0.6 eV is HSE06's by our DFT code. These values leave out spin–orbit coupling, which narrows the ground state's gap by 0.33 eV.", "The defect is neutral at every Fermi level, with no level found in the gap. No positive state was found to be stable in the gap. No negative state was found to be stable in the gap (though the crossing (0/−2) lies only 0.29 eV inside the conduction band).", "Counting from the valence-band top, the study from r²SCAN+rVV10's energies, in the same gap, has no level in the gap.", "At a charge of 0, it has 1 Se at 2.55 Å, 2 Sb at 2.94 to 3.07 Å and 1 Te at 3.16 Å, and one Se atom has moved 1.7 Å away from it.", "No run was made at a positive charge, since the search stops where PBEsol shows no level of the defect's own for more holes, so such a state isn't ruled out. Not every starting structure settled in the search for a distortion that traps a hole at a charge of −2, so a lower state at a charge of −1 may have been missed.", "The remaining notes are on the crystal's structure and ground state.", "Learned potentials relaxed some other structures of this formula and put them higher, and DFT didn't calculate them, so one may still be lower."]}, "run_times": {"this_property": ["Our DFT code, r²SCAN single point, 2 runs (5 atoms): 7 s (100 k-points) and 10 s (338 k-points) on 4 vCPUs (AMD EPYC).", "Our DFT code, r²SCAN single point with band energies, 4 runs (5 atoms): from 7 s (144 k-points, bands at 4 k-points) to 17 s (200 k-points, bands at 104 k-points) on 4 vCPUs (AMD EPYC), summing to 45 s.", "Our DFT code, HSE06 single point with band energies (5 atoms, 121 k-points, bands at 8 k-points): 1.9 min on 16 vCPUs (AMD EPYC).", "Our DFT code, r²SCAN DFPT Γ-point phonons, permittivity and Born charges with their ground state (5 atoms, 338 k-points, 3,267-point k-mesh for the density and further k-points of its own for the field's response): 74 s on 16 vCPUs (AMD EPYC).", "pydefect, finite-size charge corrections, 8 runs: 2 to 4 s each on 4 vCPUs, summing to 24 s.", "Its runs, timed or not, include those on the perfect crystal, and the semilocal search for the defect's structures."]}}